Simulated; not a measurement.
{"formula": "Cs2IrO2F4", "space_group": "C2/m", "property": "refractive index and optical absorption", "method": {"name": "r²SCAN by independent particles, moved to HSE06's gap, without excitons, local fields, phonons or spin–orbit coupling", "program": "dft", "known_error": "We have no test on magnets, and in our tests on 54 other crystals with direct gaps over 1.2 eV, it missed the refractive index measured below the gap by 3% on average."}, "notes": ["Spin–orbit coupling, which is left out, may change the gap and this spectrum.", "The onsets share the error of HSE06's gap. We have no test on such magnets, and in our tests on 44 magnetic insulators of 3d metals HSE06 missed the measured gap by 0.7 eV on average.", "The remaining notes are on the crystal's structure and ground state.", "r²SCAN can choose the wrong magnetic order, or give one to a crystal that really has none."], "caution": "Some of these results are doubtful; see the notes after them.", "structure": {"cell": {"a": 10.746, "b": 6.318, "c": 4.985, "beta": 90.61}, "sites": [["Cs", "4i", 0.3335, 0, 0.7022], ["Ir", "2a", 0, 0, 0], ["O", "4i", 0.1347, 0, 0.2113], ["F", "8j", 0.0758, 0.2269, 0.7876]], "relaxed_in": "r²SCAN", "starting_structure": "a calculated one from the Alexandria database"}, "values": {"refractive_index_at_long_wavelengths": 1.85, "electronic_permittivity": 3.41, "refractive_index_at_589_nm": 1.96, "refractive_index_at_589_nm_by_polarisation": {"at 50° from c": 1.62, "at 36° from b": 1.79, "at 33° from a": 2.4}, "birefringence_at_long_wavelengths": 0.56, "birefringence_at_589_nm": 0.773, "abbe_number": null, "onset_of_direct_absorption_at_1_per_μm_eV": 1.83, "onset_above_band_gap_eV": 0.02, "onset_of_direct_absorption_at_10_per_μm_eV": 2.75, "direct_absorption_at_589_nm_per_μm": 1.8, "efficiency_of_an_ideal_solar_cell_0.5_μm_thick_by_direct_absorption_percent": 8.1}, "ground_state": {"method": "r²SCAN", "program": "dft", "energy_above_hull_meV_per_atom": 16, "magnetic_order": "antiferromagnetic"}, "notes_on_the_results": {"notes": ["Every transition is moved up by 1.44 eV, which makes the least direct gap 1.83 eV, as in HSE06. The band gap in HSE06 is 1.81 eV, and without phonons nothing is absorbed between the two.", "The transition across r²SCAN's least direct gap is forbidden or nearly so: its Kane energy 2|p|²/m is under 0.01 eV. The first transition at that point whose mean Kane energy is 1 eV or more lies 2.61 eV higher.", "Some polarisation reaches 1 per μm at 1.83 eV, and each has done so by 2.89 eV. But they don't all reach it at once until 5.27 eV.", "Up to 9 eV, the mean ε₂, smoothed by 0.1 eV, has 5 peaks, of which the lowest in energy and the most prominent are 0.49 at 2.8 eV, 14 at 4.5 eV, 0.54 at 6.4 eV and 3.7 at 8.4 eV.", "Light of 589 nm lies above the direct gap, so the index there is the real part of a complex one, which we haven't tested and which can change fast with the wavelength. The mean index rises by 0.2849 from 656 to 486 nm, for an Abbe number of 3.4, which doesn't count, since the crystal absorbs at or near those wavelengths.", "Sunlight (AM1.5G) offers 19.4 mA/cm² above the band gap of 1.81 eV, of which a film 500 nm thick on a mirror, with no reflection at its front, absorbs 6.0. With only the radiative loss of a perfect absorber with that gap, a film's efficiency would be 8.1%. That is as uncertain as the absorption near the edge.", "The shift exceeds the gap that it corrects, so the strength of the absorption near the edge is uncertain. Where that absorption is strong, the index is uncertain too, even at long wavelengths. In a magnet one shift for all transitions is crude, and those within an ion's own shell, which colour many such crystals, are missing. If p, d or f levels of Ir form a band edge, spin–orbit coupling mixes them, which can brighten a weak or forbidden transition, though not one that parity forbids, and can shrink the spread between polarisations.", "The remaining notes are on the crystal's structure and ground state.", "In r²SCAN, a gap as narrow as this crystal's is often half the real one, or less."]}, "run_times": {"this_property": ["HSE06 single point with band energies (18 atoms, 36 k-points, bands at 7 k-points, spin-polarised): 2.4 min on 16 vCPUs (Intel Xeon).", "r²SCAN single point with independent-particle optics (18 atoms, 126 k-points, 152 bands, k·p interpolation between the k-points, spin-polarised): 86 s on 16 vCPUs (Intel Xeon).", "r²SCAN single point with independent-particle optics (18 atoms, 126 k-points, 1 k-point for the optics, 32 empty bands, spin-polarised): 20 s on 16 vCPUs (AMD EPYC).", "Together these used 66 vCPU-minutes."]}}